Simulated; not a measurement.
{"formula": "Y3Ag2In4", "space_group": "C2/m", "property": "orbital make-up of the electronic states", "method": {"name": "r²SCAN, with Löwdin's projections of the states", "program": "our DFT code", "known_error": "In our tests on 61 crystals, our DFT code and VASP agreed within 0.05 eV on a centre and 1 point on a share nine times in ten, but another choice of orbitals often changes a share by 10 to 60% of itself, and typically moves a centre by 0.1 eV, or by 0.3 for an early metal's d and 0.7 for a metal's p."}, "notes": ["Our DFT code projects the states on free atoms' orbitals, made orthogonal by Löwdin's method, and our own script averages over energy, so counts and shares are approximate.", "A shell's centre is the mean energy of the middle 80% of its filled states, over all its element's atoms, and its marks are the means around their 10% and 90% points. Its count includes its share of the bonds, so a formally empty shell has one too.", "Energies are from the Fermi level, and states are counted down to −12 eV, or −17 for Y 4d, In 5s and In 5p. A shell may have gaps between its marks, so its centre is a mean and needn't be a level. Weight in a distant band can pull a mark far out, and the centre too.", "Densities of states are of both spins, and are converged to about 5%, except beside narrow peaks and in dips. Those at the Fermi level are averaged over about 0.1 eV, so beside a steep edge they take in its tail.", "The rest of the states lies in shells that aren't named, such as most elements' outer s, or in no orbital, as between the atoms. Most metals' empty p shells aren't projected on, so their neighbours' counts and shares take in part of that weight.", "The d shell of Y is wide enough to take in part of the neighbours' states, so its weight in the filled states and at the Fermi level can be too high.", "These states are calculated without spin–orbit coupling, which would split In 5p."], "caution": "The crystal's structure or ground state is in some doubt; see the notes after the results.", "structure": {"cell": {"a": 11.047, "b": 4.818, "c": 9.119, "beta": 116.13}, "sites": [["Y", "2a", 0, 0, 0], ["Y", "4i", 0.329, 0, 0.3457], ["Ag", "4i", 0.397, 0, 0.7271], ["In", "4i", 0.0387, 0, 0.3691], ["In", "4i", 0.2623, 0, 0.9202]], "relaxed_in": "r²SCAN", "starting_structure": "a calculated one from the Alexandria database"}, "values": {"filled_shells": {"Y 4d": {"electrons_per_atom": 2.1, "centre_eV": -2.09, "lower_mark_eV": -5.9, "upper_mark_eV": -0.3}, "Ag 4d": {"electrons_per_atom": 9.7, "centre_eV": -5.21, "lower_mark_eV": -5.8, "upper_mark_eV": -4.6}, "In 5s": {"electrons_per_atom": 1.1, "centre_eV": -6.16, "lower_mark_eV": -8.1, "upper_mark_eV": -2.7}, "In 5p": {"electrons_per_atom": 2.4, "centre_eV": -2.58, "lower_mark_eV": -6.1, "upper_mark_eV": -0.7}}, "states_at_the_fermi_level_per_eV_per_atom": 0.5, "mean_states_per_eV_per_atom_in_ranges_from_the_fermi_level": {"−1.5 to 0 eV": 0.52, "−0.3 to 0 eV": 0.45, "0 to 0.3 eV": 0.5, "0 to 1.5 eV": 0.47}, "shares_at_the_fermi_level_percent": {"Y 4d": 64, "In 5p": 23, "Ag 4d": 3, "In 5s": 2, "the rest": 9}, "states_at_the_fermi_level_per_eV_per_atom_of_its_element": {"Y 4d": 0.95, "Ag 4d": 0.064, "In 5s": 0.022, "In 5p": 0.26}}, "ground_state": {"method": "r²SCAN", "program": "our DFT code", "energy_above_hull_meV_per_atom": 14, "magnetic_order": "ferromagnetic"}, "notes_on_the_results": {"notes": ["Within 1.5 eV of the Fermi level the density of states, per eV and atom and averaged over about 0.1 eV, is highest (0.77) at −1.20 eV. It stays above half of that from −2.18 to −0.63 eV, which reaches beyond those 1.5 eV. Within 1.5 eV of the Fermi level it is lowest (0.34) at +1.15 eV.", "The remaining notes are on the crystal's structure and ground state.", "DFT often gives a metal weak moments that the real one lacks, so this one's may not be real."]}, "run_times": {"this_property": ["Our DFT code, r²SCAN single point with density of states (9 atoms, 9×9×9 k-mesh, 16×16×16 k-mesh for the density of states, spin-polarised): 4.2 min on 16 vCPUs (AMD EPYC)."]}}